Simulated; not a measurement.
{"formula": "BaCrUO6", "space_group": "C2", "property": "magnetic ground state among collinear orders", "method": {"name": "r²SCAN+U (U = 1 eV on Cr and 1 eV on uranium)", "program": "dft", "known_error": "On oxides and halides with a U in our tests, it told rightly whether a magnet has a net moment or is an antiferromagnet in 158 of 184, missed measured ordered moments by 0.3 μB on average, and gave an order to 10 of 11 that really have none."}, "notes": ["The moments are spins alone, and a site's is that within a sphere whose radius is about 0.4 of its atom's shortest bond.", "A label such as O2 counts that element's sites, in the structure's order.", "The values with spin–orbit coupling rest on a further run, with no atom moved and the spins started along c. All the others leave it out."], "caution": "Some of these results are doubtful; see the notes after them.", "values": {"magnetic_order": "ferromagnetic", "kind_of_order_is_decided_in_this_method": false, "net_moment_μB_per_formula_unit": 2.0, "magnetisation_T": 0.16, "site_moments_μB": {"Cr": 1.65, "U": 0.05, "O2": -0.04}, "with_spin_orbit": {"sizes_of_spin_moments_μB": {"Cr": 1.65}, "net_spin_moment_μB_per_formula_unit": 2.0}, "without_it_on_the_same_k_points": {"sizes_of_spin_moments_μB": {"Cr": 1.65}, "net_spin_moment_μB_per_formula_unit": 2.0}, "list_of_orders": [{"order": "parallel spins", "energy_meV_per_magnetic_atom": 0}, {"order": "spins opposed in none of the Cr–Cr pairs at 5.34 Å and all at 5.72 Å", "energy_meV_per_magnetic_atom": 0.5}, {"order": "spins opposed in all of the Cr–Cr pairs at 5.34 Å and all at 5.72 Å", "energy_meV_per_magnetic_atom": 1.3}, {"order": "spins opposed in all of the Cr–Cr pairs at 5.34 Å and none at 5.72 Å", "energy_meV_per_magnetic_atom": 1.5}]}, "structure": {"cell": {"a": 5.482, "b": 9.162, "c": 5.719, "beta": 91.41}, "sites": [["Ba", "2a", 0, 0, 0], ["Cr", "2b", 0, 0.6771, 0.5], ["U", "2b", 0, 0.3352, 0.5], ["O", "4c", 0.1191, 0.509, 0.6908], ["O", "4c", 0.1675, 0.8021, 0.6935], ["O", "4c", 0.2004, 0.1876, 0.689]], "relaxed_in": "r²SCAN+U (U = 1 eV on Cr and 1 eV on uranium)", "starting_structure": "a calculated one from the Alexandria database"}, "ground_state": {"method": "r²SCAN+U", "program": "dft", "energy_above_hull_meV_per_atom": 113}, "notes_on_the_results": {"notes": ["By their coarse meshes of k-points, the list's energies can be several meV off.", "The magnetic order is undecided, since the lowest states are too close to rank with confidence. One of them has opposed spins and no net moment, and the values are for another.", "This is the lowest state found from seven collinear starts. The list's distances and energies, per Cr, are from rougher runs with fewer k-points, on the structure relaxed from parallel spins. With the full k-points, and relaxed only where that promised a gain, the best other state lies 0.5 meV per Cr higher. In the rougher runs, an opposed order at +3.0 meV per Cr has a gap in r²SCAN+U that is 0.28 eV wider than parallel spins'. The list leaves out further states, from +3.0 up.", "The electrons with a U may settle in several states, and this is the lowest that a search found in this cell.", "In our tests on oxides of tetravalent or pentavalent Cr, so narrow a gap in r²SCAN with a U was typically a quarter of HSE06's. So it may be several times too narrow, though the only one that we could set against measurement was too wide."]}}